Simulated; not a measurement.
{"formula": "BaTeO3", "space_group": "P2_1/m", "property": "lattice thermal conductivity", "of": {"temperature_K": 300}, "method": {"name": "harmonic phonons by finite displacements in r²SCAN", "program": "Our DFT code for the forces and phonopy 4.13 for the interpolation, with our own scripts for the force constants and sums", "known_error": "In our tests of r²SCAN, 11 of 136 crystals with a measured structure had an imaginary mode, and in 7 crystals whose lowest mode was at 20i to 73i cm⁻¹, VASP's lay within 9 cm⁻¹ of it."}, "notes": ["Wavevectors q are in the reciprocal axes of the conventional cell.", "The values leave out spin–orbit coupling.", "The remaining notes are on the crystal's structure and ground state.", "The gap in r²SCAN is typically 20 to 30% too narrow, by our tests."], "values": {"conductivity_W_per_m_K": null}, "structure": {"cell": {"a": 4.638, "b": 5.937, "c": 7.102, "beta": 106.33}, "sites": [["Ba", "2e", 0.1608, 0.25, 0.3107], ["Te", "2e", 0.4292, 0.25, 0.8505], ["O", "2e", 0.8453, 0.25, 0.8872], ["O", "4f", 0.3223, 0.0123, 0.672]], "relaxed_in": "r²SCAN", "starting_structure": "a measured one from the Crystallography Open Database"}, "ground_state": {"method": "r²SCAN", "program": "our DFT code", "energy_above_hull_meV_per_atom": 0, "magnetic_order": "none"}, "notes_on_the_results": {"notes": ["No conductivity was calculated, since the Boltzmann equation needs every phonon to be real.", "There are imaginary modes at 1 of the 8 wavevectors that were calculated. The lowest calculated mode is 37i cm⁻¹ at q = (1/2, 0, 0). It has 63% of its kinetic energy on O, 19% on Ba and 18% on Te, and moves the atoms mostly along b. O moves furthest. So the crystal would distort at 0 K, unless zero-point motion prevents it. Heat can make such a structure stable, which harmonic phonons can't show."]}, "run_times": {"this_property": ["Our DFT code, r²SCAN single point, 19 runs (10 atoms, 96 k-points): 15 to 22 s each on 4 vCPUs (AMD EPYC), summing to 5.8 min.", "Our DFT code, r²SCAN single point, 59 runs (20 atoms, 48 k-points): 7 to 20 s each on 16 vCPUs (AMD EPYC), summing to 12 min.", "Our DFT code, r²SCAN DFPT permittivity and Born charges with their ground state (10 atoms, 48 k-points, further k-points of its own for the field's response): 20 s on 16 vCPUs (AMD EPYC).", "phonopy, phonon spectrum and thermal properties from given force constants (10 atoms): 3 s on 4 vCPUs (Intel Xeon).", "phonopy, phonon density of states from given force constants (10 atoms): 2 s on 4 vCPUs (Intel Xeon).", "Together these used 3.7 vCPU-hours."]}}